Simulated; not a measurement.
{"formula": "CoAu2Zn5", "space_group": "I4/mmm", "property": "Bader charges", "method": {"name": "r²SCAN, with Bader's analysis of the density", "program": "our DFT code", "known_error": "In our tests on over 100 crystals, our DFT code's and VASP's mean charges of an element differed by 0.01 e in the median, and by about 0.3 e at most, in perchlorates, where our DFT code's match a calculation with all the electrons."}, "notes": ["Sites are numbered by element in the order of the structure's list, and are given only where an element's atoms differ by 0.05 e or more.", "A Bader charge is not an oxidation state: in a salt it's usually smaller, and in an alloy it also counts how the atoms share the space.", "Our own script averages the atoms' charges, and gives any maximum of the density on a bond between two like atoms of a non-metal or metalloid to those atoms.", "Electrons between the atoms, as in an electride, count as an atom's unless the density has a maximum there.", "The values leave out spin–orbit coupling.", "The remaining notes are on the crystal's structure and ground state.", "r²SCAN puts the magnetic metals Cr, Fe and Co too low in energy beside many of their compounds, so one that has been made can seem unstable, most of all where that element is among its competing phases.", "r²SCAN can give a metal moments that are too large, or that the real one lacks, and can choose the wrong order."], "caution": "The crystal's structure or ground state is in some doubt; see the notes after the results.", "values": {"mean_charges_e": {"Co": -0.03, "Au": -0.63, "Zn": 0.26}, "charges_of_unlike_sites_e": {"Zn1": -0.02, "Zn2": 0.33}, "mean_basin_volumes_Å3": {"Co": 13.1, "Au": 19.7, "Zn": 12.4}}, "structure": {"cell": {"a": 4.282, "c": 12.502}, "sites": [["Co", "2a", 0, 0, 0], ["Au", "4e", 0, 0, 0.2408], ["Zn", "2b", 0, 0, 0.5], ["Zn", "8g", 0, 0.5, 0.1146]], "relaxed_in": "r²SCAN", "starting_structure": "a guess, made by putting other elements into a known structure and scaling its cell"}, "ground_state": {"method": "r²SCAN", "program": "our DFT code", "energy_above_hull_meV_per_atom": 63, "magnetic_order": "antiferromagnetic"}, "notes_on_the_results": {"notes": ["The remaining notes are on the crystal's structure and ground state.", "The crystal's relaxation moved far from the starting structure.", "In its magnetic order, a distortion strains the crystal by up to 0.2%, which is averaged out in the structure that is given."]}, "run_times": {"this_property": ["Our DFT code, r²SCAN single point with Bader charges (16 atoms, 420 k-points, spin-polarised): 86 s on 16 vCPUs (AMD EPYC)."]}}